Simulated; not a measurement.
{"formula": "Ba2MgSi2O7", "space_group": "P-42_1m", "property": "second-order optical susceptibility", "method": {"name": "r²SCAN perturbation theory to third order, for the electrons at low frequency with the ions held", "program": "The DFT code, with our own scripts for the figures over directions", "known_error": "In our tests on 17 crystals with gaps over 1.5 eV in r²SCAN, a main entry was typically 15% from the one measured with infrared light and at worst 3 times it, in NaNO₂, and small entries were far rougher."}, "notes": ["The response has local fields but no excitons, and keeps r²SCAN's own gap, which is about 5.2 eV on its k-mesh, though a mesh can miss the band edges.", "d is half of χ⁽²⁾, in Voigt's notation with x, y and z along a, b and c. Symmetry, and Kleinman's at low frequency, gives the entries that aren't listed, and all change sign in the inverted crystal.", "A powder's d is Kurtz and Perry's root mean square over orientations, which ignores phase matching. The largest d is a size, without its sign.", "Miller's ratio is the powder's d over the cube of the mean linear susceptibility.", "The remaining notes are on the crystal's structure and ground state.", "The gap in r²SCAN is typically 20 to 30% too narrow, by our tests."], "structure": {"cell": {"a": 8.214, "c": 5.424}, "sites": [["Ba", "4e", 0.1648, 0.6648, 0.4899], ["Mg", "2a", 0, 0, 0], ["Si", "4e", 0.3629, 0.8629, 0.0448], ["O", "2c", 0, 0.5, 0.8616], ["O", "4e", 0.3593, 0.8593, 0.7487], ["O", "8f", 0.0778, 0.1944, 0.8226]], "relaxed_in": "r²SCAN", "starting_structure": "a calculated one from the Materials Project"}, "values": {"powder_d_pm_per_V": 0.13, "largest_d_with_pump_and_harmonic_polarised_alike_pm_per_V": 0.18, "light_polarised_for_that_d": "at θ = 55° from z and φ = 45° from x", "d_pm_per_V": {"d14": -0.16}, "refractive_indices_for_light_polarised": {"across c": 1.669, "along c": 1.699}, "miller_ratio_pm_per_V": 0.022}, "ground_state": {"method": "r²SCAN", "program": "dft", "energy_above_hull_meV_per_atom": 0, "magnetic_order": "none"}, "run_times": {"this_property": ["r²SCAN DFPT Raman tensors and χ⁽²⁾ with their ground state (24 atoms, 12 k-points, 36-point k-mesh for the density and further k-points of its own for the field's response): 64 s on 16 vCPUs (AMD EPYC)."]}}